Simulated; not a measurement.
{"formula": "MgGa5O8", "space_group": "F-43m", "property": "surface energy and work function", "of": {"face": "(1 1 1)", "terminations": ["Ga, with Mg at 0.58 Å beneath it as cut", "Ga, with 3 O at 0.66 Å beneath it as cut"]}, "method": {"name": "r²SCAN on a slab", "program": "dft", "known_error": "In our r²SCAN tests, work functions were 0.2 eV too low on average and up to 0.7 (37 faces of 16 crystals), and five elements' mean surface energies within 21% of measurement; compounds' are untested."}, "notes": ["The surface stress is rough: in our test on one face of a metal, it went from 0.8 to 1.9 N/m with the mesh and the thickness.", "The cut breaks 13.0 Ga–O (1.98 to 2.03 Å) and 3.3 Mg–O (1.99 Å) bonds per nm², for the two new faces together.", "The slab's two sides differ, so its energy and stress are their means, and any pair of numbers is in the order of the terminations.", "The slab is bare and stoichiometric. A learned potential (PET-OMat) chose its cut and starting positions, from which r²SCAN relaxed it, with its middle held. A reconstruction may have been missed, and no other thickness was tried."], "caution": "Some of these results are doubtful; see the notes after them.", "values": {"mean_surface_energy_J_per_m2": 0.32, "work_function_eV": [2.79, 3.58], "mean_tensile_surface_stress_averaged_over_directions_N_per_m": 1.9, "outer_atoms_move_out_from_slab_middle_A": [{"Ga": 0.2}, {"Ga": -0.62}]}, "structure": {"cell": {"a": 8.416}, "sites": [["Mg", "4a", 0, 0, 0], ["Ga", "4c", 0.25, 0.25, 0.25], ["Ga", "16e", 0.6265, 0.6265, 0.6265], ["O", "16e", 0.386, 0.386, 0.386], ["O", "16e", 0.8632, 0.8632, 0.8632]], "relaxed_in": "r²SCAN", "starting_structure": "a calculated one from the Alexandria database", "slab": {"atoms": 42, "thickness_A": 14.6, "surface_cell": {"a": 5.95, "b": 5.95, "gamma": 120.0}}}, "ground_state": {"method": "r²SCAN", "program": "dft", "energy_above_hull_meV_per_atom": 117, "magnetic_order": "none"}, "notes_on_the_results": {"notes": ["The atoms of so soft a crystal can stay where the learned potential left them, with forces under the limit, so the outer atoms' moves are unsure.", "Another cut of this face, which the learned potential puts about as low or lower, wasn't calculated to the end or failed a check.", "The remaining notes are on the crystal's structure and ground state.", "The ground state's Fermi level lies about 2.5 eV above a gap of about 2.8 eV, with 1 electron between them for every 14 atoms, and about 0.7 eV below a gap of about 0.4 eV, with 1 hole between them for every 14 atoms."]}, "run_times": {"this_property": ["The learned potential PET-OMat, first guess at the structure, which DFT may not use (14 atoms): 9 s on 4 vCPUs (Intel Xeon).", "The learned potential PET-OMat, screening and relaxations of candidate slabs, 4 runs (at most 112 atoms): from 2.3 min (1 face) to 8.0 min (8 faces) on 16 vCPUs, summing to 16 min.", "r²SCAN relaxation in a fixed cell, 5 runs (cell with vacuum): from 31 s (42 atoms, 49 k-points, 6 steps) to 8.5 min (112 atoms, 15 k-points, 10 steps) on 16 vCPUs, summing to 13 min.", "r²SCAN single point, 7 runs: from 13 s (42 atoms, 100 k-points, cell with vacuum) to 4.8 min (112 atoms, 35 k-points, cell with vacuum) on 16 vCPUs, summing to 12 min.", "r²SCAN single point, 2 runs (14 atoms): 2.2 min (1,400 k-points) and 4.4 min (1,540 k-points) on 4 vCPUs (Intel Xeon).", "r²SCAN single point with band energies, 2 runs (cell with vacuum): 2.4 min (112 atoms, 35 k-points, bands at 14 k-points) and 2.6 min (56 atoms, 70 k-points, bands at 22 k-points) on 16 vCPUs.", "Together these used 13 vCPU-hours.", "These runs were for 5 cuts of its faces together."]}}